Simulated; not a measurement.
{"formula": "Ba2Mn2F11", "space_group": "P3_2", "property": "electric field gradients and quadrupole couplings", "method": {"name": "r²SCAN+U (U = 1.7 eV on Mn)", "program": "dft", "known_error": "In our tests on 74 crystals, none a known magnet or with a U, 83 quadrupole couplings lay typically 10% from the measured ones, but small ones can be far off, and in four salts with nearly degenerate d orbitals Fe's Mössbauer splittings were mostly 1.6 to 3 times too large."}, "notes": ["The gradients are for atoms at rest. Vzz is the tensor's principal value of largest size. A coupling is the size of eQVzz/h, for the isotope's tabulated quadrupole moment Q (Stone, IAEA, INDC(NDS)-0833, 2021). A site's number counts its element's sites in the structure's order.", "The gradients are those of the magnetic state, whose order, uneven filling of the orbitals or slight distortion can give a site a gradient or an asymmetry that the structure's symmetry forbids. Where it makes a site's atoms differ, the largest is given. An NQR line leaves out the hyperfine field of that order, which would split it.", "The remaining notes are on the crystal's structure and ground state.", "In our tests on five chlorides and bromides, the gap in r²SCAN with a U was up to 1.5 eV too narrow. We have tested no fluoride, whose gap may be several eV too narrow.", "r²SCAN+U can choose the wrong magnetic order, or give one to a crystal that really has none."], "caution": "The crystal's structure or ground state is in some doubt; see the notes after the results.", "values": {"sites": {"Ba1": {"Vzz_1e21_V_per_m2": -9.3, "asymmetry": 0.62, "isotope": "137Ba", "quadrupole_coupling_size_MHz": 53.1, "highest_NQR_line_MHz": 28.2}, "Ba2": {"Vzz_1e21_V_per_m2": -11.3, "asymmetry": 0.55, "isotope": "137Ba", "quadrupole_coupling_size_MHz": 64.6, "highest_NQR_line_MHz": 33.9}, "Mn1": {"Vzz_1e21_V_per_m2": 6.8, "asymmetry": 0.59, "Vzz_axis": "towards a neighbouring F", "isotope": "55Mn", "quadrupole_coupling_size_MHz": 54.2, "highest_NQR_line_MHz": 15.4}, "Mn2": {"Vzz_1e21_V_per_m2": 4.03, "asymmetry": 0.27, "Vzz_axis": "towards a neighbouring F", "isotope": "55Mn", "quadrupole_coupling_size_MHz": 32.1, "highest_NQR_line_MHz": 9.51}, "F1": {"Vzz_1e21_V_per_m2": 6.37, "asymmetry": 0.4}, "F2": {"Vzz_1e21_V_per_m2": -3.32, "asymmetry": 0.56}, "F3": {"Vzz_1e21_V_per_m2": 13.0, "asymmetry": 0.12}, "F4": {"Vzz_1e21_V_per_m2": 10.9, "asymmetry": 0.1}, "F5": {"Vzz_1e21_V_per_m2": 8.62, "asymmetry": 0.32}, "F6": {"Vzz_1e21_V_per_m2": 9.79, "asymmetry": 0.22}, "F7": {"Vzz_1e21_V_per_m2": 13.8, "asymmetry": 0.39}, "F8": {"Vzz_1e21_V_per_m2": 13.9, "asymmetry": 0.17}, "F9": {"Vzz_1e21_V_per_m2": 14.5, "asymmetry": 0.13}, "F10": {"Vzz_1e21_V_per_m2": 14.0, "asymmetry": 0.12}, "F11": {"Vzz_1e21_V_per_m2": 14.9, "asymmetry": 0.05}}}, "structure": {"cell": {"a": 7.483, "c": 13.639}, "sites": [["Ba", "3a", 0.033, 0.1824, 0], ["Ba", "3a", 0.0818, 0.4765, 0.5084], ["Mn", "3a", 0.133, 0.7345, 0.092], ["Mn", "3a", 0.4445, 0.1606, 0.5871], ["F", "3a", 0.053, 0.25, 0.6619], ["F", "3a", -0.0123, 0.757, 0.505], ["F", "3a", 0.0238, 0.2505, 0.328], ["F", "3a", 0.2194, 0.1723, 0.8274], ["F", "3a", 0.1518, 0.4783, 0.8596], ["F", "3a", 0.3074, 0.6683, 0.0285], ["F", "3a", 0.4748, 0.368, 0.6718], ["F", "3a", 0.2853, 0.2142, 0.5056], ["F", "3a", 0.5476, 0.5894, 0.834], ["F", "3a", 0.5999, 0.0959, 0.6646], ["F", "3a", 0.6573, 0.3283, 0.1912]], "relaxed_in": "r²SCAN+U (U = 1.7 eV on Mn)", "starting_structure": "a calculated one from the Materials Project"}, "ground_state": {"method": "r²SCAN+U", "program": "dft", "energy_above_hull_meV_per_atom": 67, "magnetic_order": "ferromagnetic", "kind_of_order_is_decided_in_this_method": false}, "notes_on_the_results": {"notes": ["By Löwdin's projections, Mn1's d orbitals hold 4.88 electrons, and dxy + dx²−y² − (dxz + dyz)/2 − dz² is +0.49, with z along the axis of Vzz; Mn2's d orbitals hold 4.75 electrons, and dxy + dx²−y² − (dxz + dyz)/2 − dz² is +0.05, with z along the axis of Vzz. These counts move charge from anions to cations, so they compare only between sites with like neighbours, and to about 0.03 electron. A positive imbalance makes Vzz more positive, but uneven p orbitals, which aren't counted, often outweigh it.", "The remaining notes are on the crystal's structure and ground state.", "The crystal's relaxation moved far from the starting structure.", "The magnetic order is undecided, since the lowest states are too close to rank with confidence.", "The electrons with a U may settle in several states, and this is the lowest that a search found in this cell."]}, "run_times": {"this_property": ["r²SCAN+U single point with electric field gradients (45 atoms, 72 k-points, spin-polarised): 2.2 min on 16 vCPUs (AMD EPYC).", "r²SCAN+U single point (45 atoms, 72 k-points, spin-polarised): 2.9 min on 16 vCPUs (AMD EPYC).", "Together these used 81 vCPU-minutes."]}}